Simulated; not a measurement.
{"formula": "Ba2NiWO6", "space_group": "Fm-3m", "property": "electric field gradients and quadrupole couplings", "method": {"name": "r²SCAN+U (U = 2.4 eV on Ni and 3 eV on W)", "program": "our DFT code", "known_error": "In our tests on 74 crystals, none a known magnet or with a U, 83 quadrupole couplings lay typically 10% from the measured ones, but small ones can be far off, and in four salts with nearly degenerate d orbitals Fe's Mössbauer splittings were mostly 1.6 to 3 times too large."}, "notes": ["The gradients are for atoms at rest. Vzz is the tensor's principal value of largest size. A coupling is the size of eQVzz/h, for the isotope's tabulated quadrupole moment Q (Stone, IAEA, INDC(NDS)-0833, 2021).", "Spin–orbit coupling is left out, which can move the gradients at and beside W. In our tests it moved some heavy elements' by next to nothing, and Bi's in Bi₂Se₃ by over half.", "The gradient at Ni is less sure than the known error says. In our repeats of gradients over 0.3 × 10²¹ V/m² that passed our other checks, our DFT code's and VASP's sizes differed by over a quarter at 17 of 48 sites of Ni and 12 of 44 of Ir, against 4% of all others.", "We haven't compared a gradient at W with measurement, so the known error doesn't cover it.", "The gradients are those of the magnetic state, whose order, uneven filling of the orbitals or slight distortion can give a site a gradient or an asymmetry that the structure's symmetry forbids. Where it makes a site's atoms differ, the largest is given. An NQR line leaves out the hyperfine field of that order, which would split it.", "The remaining notes are on the crystal's structure and ground state.", "In our tests on oxides of divalent Mn or Ni, the gap in r²SCAN with a U was mostly too narrow, by up to 1.8 eV.", "r²SCAN+U can choose the wrong magnetic order, or give one to a crystal that really has none."], "structure": {"cell": {"a": 8.087}, "sites": [["Ba", "8c", 0.25, 0.25, 0.25], ["Ni", "4a", 0, 0, 0], ["W", "4b", 0.5, 0.5, 0.5], ["O", "24e", 0.2615, 0, 0]], "relaxed_in": "r²SCAN+U (U = 2.4 eV on Ni and 3 eV on W)", "starting_structure": "a measured one from the Crystallography Open Database"}, "values": {"sites": {"Ba": {"Vzz_1e21_V_per_m2": 0.0}, "Ni": {"Vzz_1e21_V_per_m2": 0.005, "asymmetry": 0.0, "isotope": "61Ni", "quadrupole_coupling_size_MHz": 0.021, "highest_NQR_line_MHz": 0.011}, "W": {"Vzz_1e21_V_per_m2": -0.087, "asymmetry": 0.0}, "O": {"Vzz_1e21_V_per_m2": 3.79, "asymmetry": 0.0, "Vzz_axis": "along ⟨100⟩ (along its bonds to Ni and W)", "isotope": "17O", "quadrupole_coupling_size_MHz": 2.35, "highest_NQR_line_MHz": 0.704}}}, "ground_state": {"method": "r²SCAN+U", "program": "our DFT code", "energy_above_hull_meV_per_atom": 0, "magnetic_order": "antiferromagnetic"}, "notes_on_the_results": {"notes": ["By Löwdin's projections, O's p orbital along the axis of Vzz holds 1.63 electrons, and the two across it 1.68 each on average. These counts move charge from anions to cations, so they compare only between sites with like neighbours, and to about 0.03 electron. So small an imbalance says little about the gradient."]}, "run_times": {"this_property": ["Our DFT code, r²SCAN+U single point with electric field gradients (20 atoms, 256 k-points, spin-polarised): 31 s on 16 vCPUs (AMD EPYC).", "Our DFT code, r²SCAN+U single point (20 atoms, 256 k-points, spin-polarised): 42 s on 16 vCPUs (AMD EPYC).", "Together these used 19 vCPU-minutes."]}}